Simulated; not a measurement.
{"formula": "Ca4InGe4", "space_group": "C2/c", "property": "surface energy and work function", "of": {"face": "(0 0 1)", "terminations": ["In, with Ca at 0.41 Å beneath it as cut", "Ca, with Ca at 0.63 Å and Ge at 1.17 Å beneath it as cut"]}, "method": {"name": "r²SCAN on a slab", "program": "dft", "known_error": "In our r²SCAN tests, work functions were 0.2 eV too low on average and up to 0.7 (37 faces of 16 crystals), and five elements' mean surface energies within 21% of measurement; compounds' are untested."}, "notes": ["The surface stress is rough: in our test on one face of a metal, it went from 0.8 to 1.9 N/m with the mesh and the thickness.", "The cut breaks 18.6 Ca–Ge (3.08 to 3.30 Å), 13.0 Ca–Ca (3.72 to 3.82 Å), 7.4 Ca–In (3.42 to 3.55 Å) and 3.7 In–Ge (2.82 to 2.95 Å) bonds per nm², for the two new faces together.", "The slab's two sides differ, so its energy and stress are their means, and any pair of numbers is in the order of the terminations.", "The slab is bare and stoichiometric. A learned potential (PET-OMat) chose its cut and starting positions, from which r²SCAN relaxed it, with its middle held. A reconstruction may have been missed, and no other thickness was tried."], "structure": {"cell": {"a": 18.486, "b": 5.81, "c": 8.32, "beta": 99.4}, "sites": [["Ca", "8f", 0.0777, 0.1417, 0.124], ["Ca", "8f", 0.1941, 0.3691, 0.7993], ["In", "4e", 0, 0.6543, 0.25], ["Ge", "8f", 0.0843, 0.3609, 0.4776], ["Ge", "8f", 0.1947, 0.1259, 0.4415]], "relaxed_in": "r²SCAN", "starting_structure": "a calculated one from the Materials Cloud three-dimensional crystals database, as copied in the data set Massive Atomic Diversity", "slab": {"atoms": 36, "thickness_A": 16.4, "surface_cell": {"a": 5.81, "b": 9.69, "gamma": 72.6}}}, "values": {"mean_surface_energy_J_per_m2": 0.88, "work_function_eV": [2.94, 2.26], "mean_tensile_surface_stress_averaged_over_directions_N_per_m": 0.5, "outer_atoms_move_out_from_slab_middle_A": [{"In": -0.12}, {"Ca": -0.34}]}, "ground_state": {"method": "r²SCAN", "program": "dft", "energy_above_hull_meV_per_atom": 5, "magnetic_order": "none"}, "notes_on_the_results": {"notes": ["Another cut of this face gives 0.87 J/m²."]}, "run_times": {"this_property": ["The learned potential PET-OMat, first guess at the structure, which DFT may not use (18 atoms): 11 s on 4 vCPUs (Intel Xeon).", "The learned potential PET-OMat, screening and relaxations of candidate slabs, 3 runs (at most 112 atoms): from 41 s (1 face) to 5.9 min (16 faces) on 16 vCPUs (AMD EPYC), summing to 7.3 min.", "r²SCAN relaxation in a fixed cell, 5 runs (cell with vacuum): from 91 s (36 atoms, 35 k-points, 5 steps) to 4.2 min (72 atoms, 14 k-points, 6 steps) on 16 vCPUs, summing to 12 min.", "r²SCAN single point, 9 runs: from 71 s (18 atoms, 480 k-points) to 4.1 min (72 atoms, 30 k-points, cell with vacuum) on 16 vCPUs, summing to 19 min.", "Together these used 10 vCPU-hours.", "These runs were for 5 cuts of its faces together."]}}